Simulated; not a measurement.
{"formula": "C4H6CdClN3O3S", "space_group": "P-1", "property": "effective masses", "method": {"name": "r²SCAN+rVV10 without spin–orbit coupling or phonons, as the bare bands' conductivity masses, averaged over each edge's carriers at 300 K", "program": "The DFT code and BoltzTraP2 26.3.1"}, "notes": ["A carrier's mass is the harmonic mean over directions.", "The distance to the next band is the least at one k-point, among the states within 0.1 eV of the edge.", "Values are capped at 50 mₑ. A heavier mass is only rough, and the interpolation's noise can make it far too light.", "Coordinates of k are in the reciprocal axes of the conventional cell.", "The remaining notes are on the crystal's structure and ground state.", "The gap in r²SCAN+rVV10 is typically 20 to 30% too narrow, by our tests."], "caution": "Some of these results are doubtful; see the notes after them.", "structure": {"cell": {"a": 6.118, "b": 7.914, "c": 8.504, "alpha": 94.52, "beta": 102.26, "gamma": 91.86}, "sites": [["Cd", "1a", 0, 0, 0], ["Cd", "1c", 0, 0.5, 0], ["C", "2i", 0.1672, 0.3068, 0.4414], ["C", "2i", 0.2013, 0.1874, 0.5744], ["C", "2i", 0.445, 0.9193, 0.268], ["C", "2i", 0.4558, 0.6468, 0.259], ["O", "2i", 0.1215, 0.8864, 0.7741], ["O", "2i", 0.1366, 0.5764, 0.7774], ["O", "2i", 0.2643, 0.7215, 0.5695], ["N", "2i", 0.2591, 0.8557, 0.1721], ["N", "2i", 0.2659, 0.6829, 0.1667], ["N", "2i", 0.428, 0.2078, 0.6741], ["H", "2i", 0.0836, 0.21, 0.653], ["H", "2i", 0.1791, 0.0553, 0.5246], ["H", "2i", 0.1885, 0.4397, 0.4892], ["H", "2i", 0.28, 0.2844, 0.3589], ["H", "2i", 0.4959, 0.0521, 0.2953], ["H", "2i", 0.4856, 0.4789, 0.724], ["S", "2i", 0.1105, 0.7219, 0.6792], ["Cl", "2i", 0.2836, 0.2585, 0.0346]], "relaxed_in": "r²SCAN+rVV10", "starting_structure": "a measured one from the Crystallography Open Database"}, "values": {"electron_mass_mₑ": 3.1, "electron_masses_by_direction_mₑ": {"at 17° from the normal to the ab plane": 1.7, "at 22° from a": 3.9, "at 18° from b": 9.4}, "electron_mass_within_layers_mₑ": 2.9, "electron_density_of_states_mass_mₑ": 4.1, "effective_density_of_conduction_states_at_300_K_per_cm3": 2.1e+20, "conduction_bottom_at": "zone-boundary point k = (0, 0, 0.5)", "distance_to_the_next_conduction_band_eV": 0.02, "hole_mass_mₑ": 3.6, "hole_masses_by_direction_mₑ": {"at 2° from b": 1.4, "at 8° from a": 9.4, "at 7° from the normal to the ab plane": "over 50"}, "hole_mass_within_layers_mₑ": 2.7, "hole_density_of_states_mass_mₑ": 5.1, "effective_density_of_valence_states_at_300_K_per_cm3": 2.9e+20, "valence_top_at": "Γ", "distance_to_the_next_valence_band_eV": 0.09}, "ground_state": {"method": "r²SCAN+rVV10", "program": "dft", "energy_above_hull_meV_per_atom": 205, "magnetic_order": "none"}, "notes_on_the_results": {"notes": ["Holes, whose edge lies at Γ: 1.40 mₑ at 2° from b, 9.37 at 8° from a and 72 at 7° from the normal to the ab plane, with a harmonic mean of 3.59. Within the layers the mass runs from 1.40 mₑ along b to 39.4 at 6° from [101], with a harmonic mean of 2.70. Their density-of-states mass, with all bands and valleys, is 5.15 mₑ. At the edge's own wavevector, the next band lies 0.20 eV lower. Among the states within 0.1 eV of the edge, that vertical distance falls to about 0.09 eV."], "on_the_method": {"known_error": "We have no test on bands as narrow as its electrons' and holes', whose masses depend strongly on the functional, and whose real carriers often hop as small polarons."}}, "run_times": {"this_property": ["r²SCAN+rVV10 single point with band energies, 6 runs (38 atoms, 24 k-points): from 7 s (bands at 1 k-point) to 34 s (bands at 320 k-points) on 16 vCPUs (AMD EPYC), summing to 2.4 min.", "BoltzTraP2, band interpolation and Boltzmann transport (38 atoms, 9 bands, 532 irreducible k-points): 9 s on 4 vCPUs (AMD EPYC).", "Together these used 38 vCPU-minutes."]}}